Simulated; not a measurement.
{"title": "HF breaking the Ge–Ge dimer bond of (*Ge)₂(*GeH)Ge(SH), with H₂O as the proton's relay, on Ge(100)-(2×1), with one SH and one H on each dimer, and every SH on the same side of the row, at site 2", "sort": "cleavage of a dimer bond", "process": "chemical etching, by neutral molecules or atoms in a vacuum, with no ions, light or solvent", "equation": "(*Ge)₂(*GeH)Ge(SH) + HF(g) + H₂O(g) → (*Ge)₂GeF(SH) + *GeH₂ + H₂O(g)", "notation": "A star marks an atom that is bound to the rest of the solid, a dot a dangling bond, and (g) one molecule or atom in the gas.", "surface": "Ge(100)-(2×1), with one SH and one H on each dimer, and every SH on the same side of the row.", "molecules": ["HF, hydrogen fluoride", "H₂O, water"], "series": [{"series": "A molecule breaks one of a surface atom's bonds (the proton's relay: H₂O; the surface: Ge(100)-(2×1), with one SH and one H on each dimer, and every SH on the same side of the row; the site: 2; the bond: to *GeH (a dimer bond); the atom's end groups: (SH); the atom's bonds to the solid: 3)", "what_changes": "the etchant", "here": "HF"}, {"series": "A molecule breaks one of a surface atom's bonds (the etchant: HF; the surface: Ge(100)-(2×1), with one SH and one H on each dimer, and every SH on the same side of the row; the site: 2; the bond: to *GeH (a dimer bond); the atom's end groups: (SH); the atom's bonds to the solid: 3)", "what_changes": "the proton's relay", "here": "H₂O"}, {"series": "A molecule breaks one of a surface atom's bonds (the etchant: HF; the proton's relay: H₂O; the surface: Ge(100)-(2×1), with one SH and one H on each dimer, and every SH on the same side of the row; the site: 2; the atom's end groups: (SH); the atom's bonds to the solid: 3; the kind of bond: one to the solid)", "what_changes": "the bond", "here": "to *GeH (a dimer bond)"}, {"series": "A molecule breaks one of a surface atom's bonds (the etchant: HF; the proton's relay: H₂O; the atom's end groups: (SH); the atom's bonds to the solid: 3; the kind of bond: one to the solid)", "what_changes": "the surface and its site, and where an atom has unlike bonds the one that breaks", "here": "Ge(100)-(2×1), with one SH and one H on each dimer, and every SH on the same side of the row; site 2; (*Ge)₂(*GeH)Ge(SH); bond to *GeH (a dimer bond)"}], "method": {"slab": "The slab was cut from the bulk crystal, with 7 atomic layers and an H-capped back. The lowest 2 layers and their H are held. The best arrangements from annealing with the learned potential PET-MAD-S were at most 0.01 eV lower in DFT. For this record DFT relaxed all but the 32 held atoms of the slab's 84 (Ge₅₆H₂₄S₄), in a periodic cell of 11.31 by 11.31 Å at 90° (1.28 nm²) that is 27.5 Å high.", "dft": "Plane-wave PAW DFT, with a cutoff of 570 eV (around which the plane waves fade out), a 2×2 mesh of k-points shifted from Γ by 0.5 and 0.5 of a step, Gaussian smearing of 0.01 eV and a dipole correction. Each gas is one molecule in a box, at the same cutoff. Structures were converged on r²SCAN+rVV10's own forces, to 0.03 eV/Å unless a doubt says otherwise, by our optimiser, in which a learned potential only chooses the next point. Each energy is then a single point with a search for lower electronic states, magnetic ones included. The values in HSE06-D3(BJ), rev-vdW-DF2, RPBE and ωB97M-V are such single points on r²SCAN+rVV10's structures, and not those methods' own minima or saddles. RPBE has no dispersion term, so can put a state that dispersion binds, as it does a large adsorbed molecule, far too high.", "search": "Paths were searched with the potential PET-MAD (PET-MAD-S 1.6, learned from r²SCAN without spin), with D3(BJ) added. From 1 choice of reacting atoms it relaxed 179 poses with the bonds half made, tried to climb from 26 of them to saddles, and drove the bonds from 16 other starts, and found 3 paths, repeats included. 4 of the lowest paths were then tried in DFT. The record gives one that runs downhill from the gas if there is one, and otherwise the lowest, preferring those without side reactions. Each saddle has a negative curvature in DFT, and was followed down on both sides. A lower path, or another reaction altogether, may exist. Any barrier between the gas and the path's start wasn't searched for in DFT. Beside those counts, a second search from 40 new starts, with another learned potential, offered DFT two further paths. The path that is given came from it. The lowest product was also sought by a second search, from new starts.", "zero_point_terms": "They are harmonic, from the vibrations of 14 atoms at and around the reacting bonds, with all the others held.", "warnings": "The optimiser's points go through the program's interface for dynamics, which can warn of a trajectory's energy whenever the search jumps to an unrelated structure. A real change of electronic state at a given structure shows against its single point, and is then listed as a doubt."}, "known_errors": ["Where 17 saddles from the same search were set against experiments, mostly for small molecules on silicon and metals, r²SCAN+rVV10's energy from the gas was off by 0.38 eV on average (70% of their mean size), and too low in 16. Against seven measured activation energies of eliminations from silanes, halodisilanes and germanes in the gas, r²SCAN+rVV10 with zero-point terms was off by 0.18 eV on average (8%), and missed our mark on the changes between like reactions (0.28 eV off, or about 100% of their mean size). On those molecules ωB97M-V (7%) and CCSD(T) (5%) met our marks. The highest step of one atom's removal didn't predict the measured activation energies of eight whole etches of Si and SiO₂, and missed our mark. Three of those, all by halogens or their atoms, had a stage for which no path to a stable product was found, and the other five were off by 0.8 eV on average (about 80%).", "In a random 44 steps with a whole barrier, a harder search from another seed moved that by a mean 0.04 eV (3%), and lowered no highest saddle by over 0.05 eV, but in two it found only a barrier 0.3 or 0.5 eV (5 or 48%) higher. Of eight with a partial or stray path, it lowered one by 1.05 eV (75% of those barriers' mean). Of 11 with no barrier, it gave a saddle in one. ", "Energies are electronic ones, extrapolated to no smearing, with no zero-point, thermal or entropy terms and no spin–orbit coupling. They hold for this slab and coverage, and the slab's size wasn't varied for this case."], "reacting_bonds": {"mechanism_searched": "The reacting Ge atom gains F, and the Ge atom from which it parts gains H. The proton goes by way of H₂O, which takes it and gives up one of its own.", "site_and_mechanism": "by a relay", "bonds_to_form": ["Ge49–F85", "O87–H86", "Ge52–H88"], "bonds_to_break": ["F85–H86", "O87–H88", "Ge49–Ge52"]}, "outcome": "One saddle was found on the path.", "values": [{"quantity": "barrier", "definition": "The energy of the saddle less that of the adsorbed complex. The path itself starts 0.17 eV above the latter, and no barrier between those two was calculated.", "eV": {"r²SCAN+rVV10": 1.57, "HSE06-D3(BJ)": 1.66, "rev-vdW-DF2": 1.42, "RPBE": 1.73, "ωB97M-V": 1.75}, "agreement": "The slab's 4 methods with dispersion span 0.33 eV, or 21% of r²SCAN+rVV10's value.", "zero_point_term_to_add_eV": {"r²SCAN+rVV10": -0.06}}, {"quantity": "saddle's energy from the gas", "definition": "The energy of the saddle less that of the reactants apart. It's negative where the saddle lies below the gas's level.", "eV": {"r²SCAN+rVV10": 0.41, "HSE06-D3(BJ)": 0.61, "rev-vdW-DF2": 0.39, "RPBE": 1.34, "ωB97M-V": 0.69}, "agreement": "The slab's 4 methods with dispersion agree on the sign, and span 0.30 eV, or 73% of r²SCAN+rVV10's value. RPBE, without dispersion, has the same sign as r²SCAN+rVV10.", "zero_point_term_to_add_eV": {"r²SCAN+rVV10": 0.12}}, {"quantity": "reverse barrier", "definition": "The energy of the saddle less that of the path's end.", "eV": {"r²SCAN+rVV10": 1.18, "HSE06-D3(BJ)": 1.12, "rev-vdW-DF2": 0.94, "RPBE": 1.06, "ωB97M-V": 1.52}, "agreement": "The slab's 4 methods with dispersion span 0.58 eV, or 49% of r²SCAN+rVV10's value.", "zero_point_term_to_add_eV": {"r²SCAN+rVV10": 0.02}}, {"quantity": "adsorption energy", "definition": "The energy of the adsorbed complex less that of the reactants apart. It's negative where the gas binds, before it reacts. Only places near the reacting sites were searched.", "eV": {"r²SCAN+rVV10": -1.16, "HSE06-D3(BJ)": -1.05, "rev-vdW-DF2": -1.03, "RPBE": -0.39, "ωB97M-V": -1.06}, "agreement": "The slab's 4 methods with dispersion agree on the sign, and span 0.13 eV, or 11% of r²SCAN+rVV10's value. RPBE, without dispersion, has the same sign as r²SCAN+rVV10.", "zero_point_term_to_add_eV": {"r²SCAN+rVV10": 0.17}}, {"quantity": "reaction energy", "definition": "The energy of the products apart less that of the reactants apart. It's negative where the step releases energy. The surface after was relaxed from this path's end, and may not be in its lowest form.", "eV": {"r²SCAN+rVV10": -0.39, "HSE06-D3(BJ)": -0.21, "rev-vdW-DF2": -0.23, "RPBE": 0.21, "ωB97M-V": -0.46}, "agreement": "The slab's 4 methods with dispersion agree on the sign, and span 0.25 eV, or 64% of r²SCAN+rVV10's value. RPBE, without dispersion, has the opposite sign to r²SCAN+rVV10.", "zero_point_term_to_add_eV": {"r²SCAN+rVV10": 0.02}}, {"quantity": "reaction energy before anything leaves", "definition": "The energy of the path's end less that of the reactants apart.", "eV": {"r²SCAN+rVV10": -0.77, "HSE06-D3(BJ)": -0.52, "rev-vdW-DF2": -0.56, "RPBE": 0.28, "ωB97M-V": -0.83}, "agreement": "The slab's 4 methods with dispersion agree on the sign, and span 0.31 eV, or 40% of r²SCAN+rVV10's value. RPBE, without dispersion, has the opposite sign to r²SCAN+rVV10.", "zero_point_term_to_add_eV": {"r²SCAN+rVV10": 0.1}}, {"quantity": "desorption energy of what leaves", "definition": "The energy of the products apart less that of the path's end. It includes the surface's relaxation afterwards, and no barrier to it was searched for.", "eV": {"r²SCAN+rVV10": 0.38, "HSE06-D3(BJ)": 0.31, "rev-vdW-DF2": 0.32, "RPBE": -0.07, "ωB97M-V": 0.36}, "agreement": "The slab's 4 methods with dispersion agree on the sign, and span 0.07 eV, or 18% of r²SCAN+rVV10's value. RPBE, without dispersion, has the opposite sign to r²SCAN+rVV10.", "zero_point_term_to_add_eV": {"r²SCAN+rVV10": -0.08}}], "rate_constants": {"about": "log₁₀ of rates in s⁻¹ over one saddle at one site, by harmonic transition-state theory. Each takes its method's energies, and r²SCAN+rVV10's quantum vibrations of the atoms that the zero-point terms cover, with those under 50 cm⁻¹ raised to that. The spread is that of the methods with dispersion. It isn't the whole error, since tunnelling, other paths, anharmonic motion and the other atoms' entropy are left out. None is given where a barrier is too low for the theory, or from a molecule that the method binds by under 3kT. They haven't been checked against measurements, and aren't rates of growth or etching.", "tables": [{"of": "From the adsorbed complex over the saddle. The molecule can desorb instead, so this doesn't rank gases by how readily they react.", "rates": [{"celsius": 25, "log10_per_second": {"r²SCAN+rVV10": -13.9, "HSE06-D3(BJ)": -15.4, "rev-vdW-DF2": -11.3, "RPBE": -16.6, "ωB97M-V": -16.9}, "spread_in_decades": 5.6}, {"celsius": 250, "log10_per_second": {"r²SCAN+rVV10": -3.0, "HSE06-D3(BJ)": -3.9, "rev-vdW-DF2": -1.5, "RPBE": -4.6, "ωB97M-V": -4.7}, "spread_in_decades": 3.2}, {"celsius": 600, "log10_per_second": {"r²SCAN+rVV10": 2.7, "HSE06-D3(BJ)": 2.2, "rev-vdW-DF2": 3.6, "RPBE": null, "ωB97M-V": 1.7}, "spread_in_decades": 1.9}]}, {"of": "Backwards from the path's end over the saddle. The molecule can desorb instead, so this doesn't rank gases by how readily they react.", "rates": [{"celsius": 25, "log10_per_second": {"r²SCAN+rVV10": -8.4, "HSE06-D3(BJ)": -7.5, "rev-vdW-DF2": -4.5, "RPBE": null, "ωB97M-V": -14.2}, "spread_in_decades": 9.7}, {"celsius": 250, "log10_per_second": {"r²SCAN+rVV10": 0.1, "HSE06-D3(BJ)": 0.6, "rev-vdW-DF2": 2.3, "RPBE": null, "ωB97M-V": -3.2}, "spread_in_decades": 5.5}, {"celsius": 600, "log10_per_second": {"r²SCAN+rVV10": 4.5, "HSE06-D3(BJ)": 4.8, "rev-vdW-DF2": 5.8, "RPBE": null, "ωB97M-V": 2.5}, "spread_in_decades": 3.3}]}]}, "notes": ["A separate search over sites and conformers found no product of this equation alone that lies more than 0.05 eV below this path's."], "states": {"about": "All of these are r²SCAN+rVV10's, unless a key names another method. An atom's number is its place in the cell, and a bonded neighbour is any atom within about 1.3 times the sum of the covalent radii, which at a saddle can be a mere contact. Energies count from the surface before the step, with any arriving gas far away. An imaginary wavenumber is from DFT's curvature along a direction that the optimiser's model gave, so its size is a lower limit. Stiff vibrations are the harmonic ones above 1300 cm⁻¹, of the atoms around the reacting bonds alone. Bader's charges are left out where their basins were doubtful, and on a slab with covalent bonds between like atoms, where their signs can mislead. Löwdin's are on another scale, and are too positive by the electrons that their orbitals miss, as their mean shows. A slab's gap and edges are those of the whole thin slab at its k-points, surface states and underside included, so they aren't the material's own. Those points omit Γ, so they can overstate even the slab's gap, and serve only to compare states. Where a molecule has no bound empty level, its LUMO is a state of its box. The dipole is the whole cell's, and is positive where its positive end is on top.", "in_order": [{"state": "the surface before the step", "is": "a minimum", "lengths_Å": {"Ge49–Ge52": 2.5}, "stiff_vibrations_per_cm": [2068, 2658], "bonded_neighbours_Å": {"Ge49": "S73 2.26, Ge42 2.45, Ge41 2.46, Ge52 2.50", "Ge52": "H78 1.54, Ge44 2.44, Ge45 2.44, Ge49 2.50"}, "loewdin_charges_e": {"Ge49": 0.19, "Ge52": 0.1, "mean of all atoms": 0.03}, "gap_eV": {"r²SCAN+rVV10": 1.38, "HSE06-D3(BJ)": 1.78}, "band_edges_from_the_vacuum_eV": {"r²SCAN+rVV10": {"highest_filled": -5.39, "lowest_empty": -4.02}, "HSE06-D3(BJ)": {"highest_filled": -5.61, "lowest_empty": -3.83}}, "dipole_e_Å": -0.36}, {"state": "the first arriving gas", "is": "a molecule of HF", "lengths_Å": {"F85–H86": 0.92}, "stiff_vibrations_per_cm": [4095], "bonded_neighbours_Å": {"F85": "H86 0.92", "H86": "F85 0.92"}, "loewdin_charges_e": {"F85": -0.46, "H86": 0.53, "mean of all atoms": 0.04}, "homo_lumo_gap_eV": {"r²SCAN+rVV10": 9.73, "HSE06-D3(BJ)": 10.74}}, {"state": "the second arriving gas", "is": "a molecule of H₂O", "lengths_Å": {"O87–H88": 0.96}, "stiff_vibrations_per_cm": [1643, 3811, 3912], "bonded_neighbours_Å": {"O87": "H88 0.96, H89 0.96", "H88": "O87 0.96"}, "loewdin_charges_e": {"O87": -0.73, "H88": 0.43, "mean of all atoms": 0.04}, "homo_lumo_gap_eV": {"r²SCAN+rVV10": 7.22, "HSE06-D3(BJ)": 7.97}}, {"state": "the adsorbed complex", "is": "a minimum off the path, the lowest that was found with the gas whole, which may lie at another site", "energy_eV": -1.16, "lengths_Å": {"O87–H86": 1.54, "F85–H86": 0.97, "O87–H88": 0.97, "H89–S81": 2.43, "H88–S83": 2.43}, "stiff_vibrations_per_cm": [1647, 2091, 2643, 3062, 3609, 3662], "bonded_neighbours_Å": {"S81": "H82 1.35, Ge55 2.26", "S83": "H84 1.35, Ge56 2.26", "F85": "H86 0.97", "H86": "F85 0.97", "O87": "H88 0.97, H89 0.97", "H88": "O87 0.97", "H89": "O87 0.97"}, "loewdin_charges_e": {"S81": -0.23, "S83": -0.23, "F85": -0.5, "H86": 0.46, "O87": -0.68, "H88": 0.4, "H89": 0.4, "mean of all atoms": 0.03}, "gap_eV": {"r²SCAN+rVV10": 1.38, "HSE06-D3(BJ)": 1.78}, "dipole_e_Å": -0.34}, {"state": "the path's start", "is": "a minimum", "energy_eV": -0.99, "lengths_Å": {"Ge49–F85": 3.73, "O87–H86": 1.5, "Ge52–H88": 3.78, "F85–H86": 0.98, "O87–H88": 0.96, "Ge49–Ge52": 2.53}}, {"state": "the saddle", "is": "a saddle", "energy_eV": 0.41, "lengths_Å": {"Ge49–F85": 1.91, "O87–H86": 1.04, "Ge52–H88": 2.34, "F85–H86": 1.42, "O87–H88": 1.01, "Ge49–Ge52": 3.37}, "angles_deg": {"H86–F85–Ge49": 108, "Ge52–Ge49–F85": 69, "F85–H86–O87": 161, "H88–O87–H86": 98, "O87–H88–Ge52": 151, "Ge49–Ge52–H88": 68}, "imaginary_wavenumber_per_cm": 107, "stiff_vibrations_per_cm": [1599, 1633, 1942, 2436, 2583, 2651, 3033], "bonded_neighbours_Å": {"Ge49": "F85 1.91, S73 2.25, Ge42 2.44, Ge41 2.49", "Ge52": "H78 1.56, Ge44 2.43, Ge45 2.45", "F85": "Ge49 1.91", "H86": "O87 1.04", "O87": "H88 1.01, H89 1.03, H86 1.04", "H88": "O87 1.01"}, "loewdin_charges_e": {"Ge49": 0.54, "Ge52": -0.23, "F85": -0.48, "H86": 0.43, "O87": -0.51, "H88": 0.39, "mean of all atoms": 0.03}, "gap_eV": {"r²SCAN+rVV10": 1.38, "HSE06-D3(BJ)": 1.78}, "dipole_e_Å": -0.06}, {"state": "the path's end", "is": "a minimum", "energy_eV": -0.77, "lengths_Å": {"Ge49–F85": 1.8, "O87–H86": 0.97, "Ge52–H88": 1.52, "F85–H86": 1.87, "O87–H88": 2.7, "Ge49–Ge52": 4.36}, "stiff_vibrations_per_cm": [1626, 2070, 2163, 2609, 3696, 3790], "bonded_neighbours_Å": {"Ge49": "F85 1.80, S73 2.22, Ge42 2.42, Ge41 2.45", "Ge52": "H88 1.52, H78 1.54, Ge45 2.43, Ge44 2.44", "F85": "Ge49 1.80", "H86": "O87 0.97", "O87": "H89 0.96, H86 0.97", "H88": "Ge52 1.52"}, "loewdin_charges_e": {"Ge49": 0.65, "Ge52": 0.23, "F85": -0.49, "H86": 0.4, "O87": -0.72, "H88": 0.0, "mean of all atoms": 0.03}, "gap_eV": {"r²SCAN+rVV10": 1.49, "HSE06-D3(BJ)": 1.9}, "dipole_e_Å": -0.32}, {"state": "the surface after the step", "is": "a minimum", "lengths_Å": {"Ge49–F85": 1.78, "Ge52–H88": 1.52, "Ge49–Ge52": 4.34}, "stiff_vibrations_per_cm": [2074, 2150, 2616], "bonded_neighbours_Å": {"Ge49": "F85 1.78, S73 2.22, Ge42 2.43, Ge41 2.43", "Ge52": "H88 1.52, H78 1.54, Ge44 2.43, Ge45 2.43", "F85": "Ge49 1.78", "H88": "Ge52 1.52"}, "loewdin_charges_e": {"Ge49": 0.68, "Ge52": 0.24, "F85": -0.5, "H88": 0.01, "mean of all atoms": 0.03}, "gap_eV": {"r²SCAN+rVV10": 1.5, "HSE06-D3(BJ)": 1.9}, "band_edges_from_the_vacuum_eV": {"r²SCAN+rVV10": {"highest_filled": -5.37, "lowest_empty": -3.87}, "HSE06-D3(BJ)": {"highest_filled": -5.58, "lowest_empty": -3.68}}, "dipole_e_Å": -0.33}, {"state": "the leaving gas", "is": "a molecule of H₂O", "lengths_Å": {"O87–H86": 0.96}, "stiff_vibrations_per_cm": [1642, 3813, 3913], "bonded_neighbours_Å": {"H86": "O87 0.96", "O87": "H89 0.96, H86 0.96"}, "loewdin_charges_e": {"H86": 0.43, "O87": -0.73, "mean of all atoms": 0.04}, "homo_lumo_gap_eV": {"r²SCAN+rVV10": 7.22, "HSE06-D3(BJ)": 7.97}}]}, "structures": {"about": "Positions in Å of the reacting groups and the atoms that hold them, with the vacuum along +z. The minima and saddles are r²SCAN+rVV10's. The slab is periodic in its plane, so two bonded atoms may be printed a cell apart.", "the path's start": "Ge41 4.32 4.16 13.96; Ge42 7.16 7.00 13.97; Ge44 6.99 1.51 14.00; Ge45 9.82 4.32 14.05; Ge49 6.16 5.15 15.23; Ge52 7.94 3.35 15.30; S73 5.29 5.94 17.17; H78 8.30 2.90 16.73; F85 8.87 5.36 17.79; H86 8.23 4.86 18.33; O87 7.13 4.19 19.10; H88 7.10 3.24 18.98; H89 6.35 4.55 18.63", "the saddle": "Ge41 4.37 4.14 13.98; Ge42 7.19 7.09 13.96; Ge44 7.09 1.48 14.00; Ge45 9.75 4.26 14.08; Ge49 5.83 5.62 15.35; Ge52 8.09 3.12 15.49; S73 4.08 6.62 16.37; H78 9.06 2.22 16.31; F85 6.70 5.56 17.05; H86 6.22 4.42 17.75; O87 6.02 3.43 18.00; H88 6.56 3.00 17.27; H89 5.03 3.23 17.81", "the path's end": "Ge41 4.27 4.16 14.00; Ge42 7.16 7.12 13.90; Ge44 7.02 1.45 14.09; Ge45 9.85 4.29 14.03; Ge49 5.75 5.67 15.23; Ge52 8.79 2.54 15.35; S73 4.60 6.64 16.86; H78 9.88 1.46 15.32; F85 7.00 4.76 16.14; H86 6.28 3.45 17.26; O87 5.91 2.57 17.44; H88 8.53 2.87 16.81; H89 5.07 2.72 17.89"}, "run_times": ["search for the step's paths with the learned potential PET-MAD and D3(BJ) (89 atoms): 4,144 s on 16 vCPUs (AMD EPYC).", "starts for a second search with the learned potential PET-MAD and D3(BJ) (89 atoms): 176 s on 8 vCPUs (Intel Xeon).", "searches for saddles and their ends with a learned potential, and not DFT (89 atoms): 79 s on one shared H100.", "single points on a second search's paths with the learned potential PET-MAD and D3(BJ) (89 atoms): 146 s on 4 vCPUs (AMD EPYC).", "r²SCAN+rVV10 relaxation, with the learned potential PET-MAD choosing the steps, 11 runs (84 to 89 atoms): 88 to 360 s each on 16 vCPUs (AMD EPYC, Intel Xeon).", "r²SCAN+rVV10 single point, with a search for lower electronic states, 14 runs (84 to 89 atoms): 128 to 432 s each on 16 vCPUs (AMD EPYC, Intel Xeon, Intel Xeon 6975P-C).", "r²SCAN+rVV10 relaxation of a molecule in the DFT code, with the learned potential PET-MAD choosing the steps, 3 runs (2 to 3 atoms): 11 to 18 s each on 8 vCPUs (AMD EPYC).", "r²SCAN+rVV10 single point of a molecule in the DFT code, with a search for lower electronic states, 3 runs (2 to 3 atoms): 12 to 17 s each on 8 vCPUs (AMD EPYC).", "r²SCAN+rVV10 search for saddles and their ends in the DFT code, with the learned potential PET-MAD choosing the steps (89 atoms): 3,668 s on 16 vCPUs (Intel Xeon).", "search for the lowest product with the learned potential PET-MAD and D3(BJ), 2 runs (86 to 89 atoms): 246 to 271 s each on 16 vCPUs (AMD EPYC, Intel Xeon).", "first guesses at the step's saddles with the learned potential PET-MAD and D3(BJ) (86 atoms): 266 s on 16 vCPUs (AMD EPYC).", "relaxations with a learned potential, and not DFT (86 atoms): 30 s on one shared H100.", "checks of the proposed structures with the learned potential PET-MAD and D3(BJ) (86 atoms): 17 s on 8 vCPUs (AMD EPYC).", "rev-vdW-DF2 single point of a molecule in the DFT code, with a search for lower electronic states, 3 runs (2 to 3 atoms): 9 to 34 s each on 8 vCPUs (AMD EPYC, Intel Xeon).", "RPBE single point of a molecule in the DFT code, with a search for lower electronic states, 3 runs (2 to 3 atoms): 6 to 23 s each on 8 vCPUs (AMD EPYC, Intel Xeon).", "HSE06-D3(BJ) single point of a molecule in the DFT code, with a search for lower electronic states, 3 runs (2 to 3 atoms): 12 to 39 s each on 8 vCPUs (AMD EPYC, Intel Xeon).", "ωB97M-V single point of a molecule in the DFT code, with a search for lower electronic states, 3 runs (2 to 3 atoms): 30 to 41 s each on 8 vCPUs (AMD EPYC).", "rev-vdW-DF2 single point, with a search for lower electronic states (84 atoms): 185 s on 16 vCPUs (Intel Xeon).", "RPBE single point, with a search for lower electronic states (84 atoms): 129 s on 16 vCPUs (AMD EPYC).", "HSE06-D3(BJ) single point, with a search for lower electronic states (84 atoms): 885 s on 16 vCPUs (AMD EPYC).", "ωB97M-V single point, with a search for lower electronic states (84 atoms): 6,682 s on 16 vCPUs (AMD EPYC 9755).", "rev-vdW-DF2 single points on 4 structures in the DFT code, with a search for lower electronic states (89 atoms): 419 s on 16 vCPUs (AMD EPYC).", "RPBE single points on 4 structures in the DFT code, with a search for lower electronic states (89 atoms): 642 s on 16 vCPUs (Intel Xeon).", "HSE06-D3(BJ) single points on 4 structures in the DFT code, with a search for lower electronic states (89 atoms): 4,303 s on 16 vCPUs (Intel Xeon).", "a run of the DFT code that needed more memory (86 atoms): 1,040 s on 16 vCPUs (AMD EPYC).", "ωB97M-V single points on 4 structures in the DFT code, with a search for lower electronic states (89 atoms): 307 s on one H100.", "r²SCAN+rVV10 force constants by finite differences in the DFT code, 5 runs (84 to 89 atoms): 876 to 3,944 s each on 16 vCPUs (AMD EPYC, Intel Xeon).", "r²SCAN+rVV10 force constants by finite differences in the DFT code, 3 runs (2 to 3 atoms): 25 to 128 s each on 8 vCPUs (AMD EPYC, Intel Xeon)."]}